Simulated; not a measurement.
{"formula": "Li2B4O7", "space_group": "I4_1cd", "property": "relaxed structure and ground state", "method": {"name": "RPBE", "program": "dft", "in_general": "The crystal is relaxed with density functional theory in a plane-wave PAW code, using RPBE, a GGA functional, with spin. DFT starts from a learned potential's guess (PET-MAD or PET-OMat) where that lies near the starting structure, and from the starting structure too where the guess goes far. A few collinear magnetic orders are tried wherever a moment survives, and the relaxation keeps the starting symmetry unless such an order lowers it. All this is at 0 K, for perfectly ordered crystals, without zero-point energy, spin–orbit coupling, a Hubbard U or long-range dispersion forces."}, "structure": {"cell": {"a": 9.665, "c": 11.268}, "sites": [["Li", "16b", 0.177, 0.1895, 0], ["B", "16b", 0.0418, 0.1144, 0.7581], ["B", "16b", 0.0718, 0.3304, 0.6239], ["O", "8a", 0, 0, 0.185], ["O", "16b", 0.069, 0.3486, 0.1022], ["O", "16b", 0.0815, 0.1707, 0.3257], ["O", "16b", 0.1178, 0.2242, 0.6945]], "relaxed_in": "RPBE", "starting_structure": "a measured one from the Crystallography Open Database", "before_relaxation": {"space_group": "I4_1cd", "cell": {"a": 9.479, "c": 10.29}, "sites": [["Li", "16b", 0.1497, 0.1651, 0], ["B", "16b", 0.0537, 0.1125, 0.7316], ["B", "16b", 0.0861, 0.3319, 0.5999], ["O", "8a", 0, 0, 0.1492], ["O", "16b", 0.0568, 0.3438, 0.0803], ["O", "16b", 0.0671, 0.1776, 0.3054], ["O", "16b", 0.1372, 0.2183, 0.6645]]}}, "values": {"volume_Å3_per_atom": 10.12, "density_g_per_cm3": 2.13, "formation_energy_eV_per_atom": -2.297, "band_gap_eV": 5.67, "least_direct_gap_eV": 5.7, "magnetic_order": "none"}, "measured": ["Measured at an unlisted temperature: a = 9.479 Å and c = 10.290 Å (Muradyan et al., Kristallografiya 34, 1400, 1989; COD 1511473). The relaxed volume is 13.8% larger. In the measured cell, the relaxed fractional coordinates put every atom within 0.42 Å of its measured place."], "notes_on_the_results": {"notes": ["Relaxed Li₂B₄O₇: space group I4_1cd, 52 atoms in the primitive cell, 10.12 Å³ per atom, 2.13 g/cm³", "Neighbours: Li has 4 O at 2.00 to 2.19 Å [LiO₄, with angles of 68 to 140°]. B1 has 4 O at 1.44 to 1.56 Å. B2 has 3 O (1 at 1.37 and 2 at 1.39 Å). O1 has 2 B at 1.44 Å (110° apart). O2 has 2 B at 1.39 and 1.56 Å (119° apart) and 2 Li at 2.05 and 2.19 Å. O3 and O4 have 2 B at 1.37 to 1.52 Å (116 to 131° apart) and 1 Li at 2.00 to 2.02 Å. The shortest Li–Li distance is 3.10 Å.", "DFT ends in this structure from a learned potential's guess, which lay near the starting structure.", "Formation energy: −2.297 eV per atom, from bcc Li (space group Im-3m), α-rhombohedral B (space group R-3m) and O₂ molecules.", "Magnetism: no moments survive from a start with parallel spins.", "Band gap (RPBE): 5.67 eV, indirect, from the zone-boundary point k = (0, 0, 1) to Γ. The least direct gap is 5.70 eV, at Γ. Here k is in the reciprocal axes of the conventional cell."]}, "run_times": {"this_calculation": ["The learned potential PET-MAD, first guess at the structure, which DFT may not use (52 atoms): 11 s on 4 vCPUs (Intel Xeon).", "RPBE single point, 2 runs (52 atoms): 26 s (72 k-points) and 74 s (3×3×3 k-mesh, spin-polarised) on 4 vCPUs (Intel Xeon).", "RPBE relaxation, 2 runs (52 atoms): 7 s (16 k-points, 2 steps) and 68 s (3×3×3 k-mesh, 13 steps) on 16 vCPUs (AMD EPYC).", "RPBE single point with band energies, 2 runs (52 atoms, 16 k-points): 9 s (bands at 12 k-points) and 26 s (bands at 37 k-points) on 16 vCPUs (AMD EPYC).", "Together these used 37 vCPU-minutes."]}}